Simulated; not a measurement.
{"formula": "Ga2S3", "space_group": "R-3m", "property": "phonon spectrum", "method": {"name": "harmonic phonons by finite displacements in r²SCAN+rVV10", "program": "Our DFT code for the forces and phonopy 4.13 for the interpolation, with our own scripts for the force constants and sums", "known_error": "In our tests of r²SCAN, 11 of 136 crystals with a measured structure had an imaginary mode, and in 7 crystals whose lowest mode was at 20i to 73i cm⁻¹, VASP's lay within 9 cm⁻¹ of it."}, "notes": ["The force constants are from frozen waves at 4 distinct wavevectors, on a superlattice that is at least 7 Å across.", "The LO–TO splitting is from Born charges and ε∞ found by perturbation theory in our DFT code with r²SCAN.", "The optical frequencies at Γ are without the shift of the longitudinal modes.", "The zone's boundary is listed only where a wave doubles the cell.", "The dispersion's lines are in the reciprocal axes of the conventional cell, and run from Γ up to the wave that doubles the primitive cell. A point with * is interpolated, which is least sure for the lowest branches, and can make a real mode imaginary. At ζ = 0 the longitudinal modes have their shift for that direction. On a superlattice under 10 Å across, a low mode with * can be off by half or more, as one was in our test of HfVGe.", "A negative frequency is an imaginary one.", "Wavevectors q are in the reciprocal axes of the conventional cell."], "caution": "Some of these results are doubtful; see the notes after them.", "values": {"has_imaginary_modes": true, "most_imaginary_frequency_cm-1": -175, "most_imaginary_at": "Γ", "highest_frequency_cm-1": 360, "optical_frequencies_at_gamma_cm-1": [-175, -175, 57, 57, 151, 267, 281, 281, 291, 291, 332, 347], "highest_longitudinal_frequency_at_gamma_cm-1": 351, "frequencies_at_zone_boundary_cm-1": {"q = (0, 0, 3/2)": [-173, -173, 24, 24, 40, 52, 52, 144, 285, 285, 287, 287, 301, 343, 344], "q = (1/2, 0, 1/2)": [-147, -80, 52, 92, 102, 117, 201, 204, 248, 298, 305, 315, 318, 356, 356], "q = (0, 1/2, 1)": [-144, -82, 52, 93, 100, 117, 198, 204, 253, 299, 304, 316, 318, 355, 355]}, "dispersion_cm-1": {"(ζ, 0, 0)": {"ζ = 0": [-175, -64, 0, 0, 0, 57, 57, 151, 267, 281, 291, 291, 332, 347, 351], "ζ = 3/8*": [-147, -68, 74, 82, 101, 114, 188, 209, 237, 296, 301, 312, 316, 351, 359], "ζ = 3/4*": [-154, -46, 48, 91, 99, 111, 158, 184, 227, 291, 296, 316, 322, 339, 356], "ζ = 9/8*": [-168, -30, 25, 44, 71, 78, 96, 138, 251, 285, 291, 311, 330, 338, 340], "ζ = 3/2": [-144, -82, 52, 93, 100, 117, 198, 204, 253, 299, 304, 316, 318, 355, 355]}, "(ζ, ζ, 0)": {"ζ = 0": [-175, -64, 0, 0, 0, 57, 57, 151, 267, 281, 291, 291, 332, 347, 351], "ζ = 1/6*": [-136, -37, 32, 92, 99, 138, 146, 196, 221, 297, 302, 314, 318, 341, 355], "ζ = 1/4*": [-88, 23, 34, 73, 87, 163, 169, 215, 219, 307, 310, 315, 320, 344, 346], "ζ = 1/3*": [-37, -34, 46, 76, 76, 182, 196, 196, 216, 307, 307, 327, 332, 332, 336], "ζ = 1/2": [-144, -82, 52, 93, 100, 117, 198, 204, 253, 299, 304, 316, 318, 355, 355]}, "(0, 0, ζ)": {"ζ = 0": [-175, -175, 0, 0, 0, 57, 57, 151, 281, 281, 291, 291, 299, 339, 347], "ζ = 3/8*": [-175, -175, 9, 9, 15, 57, 57, 150, 281, 281, 291, 291, 299, 339, 346], "ζ = 3/4*": [-174, -174, 16, 16, 28, 55, 55, 148, 282, 282, 290, 290, 300, 340, 346], "ζ = 9/8*": [-174, -174, 22, 22, 37, 53, 53, 145, 284, 284, 288, 288, 301, 342, 345], "ζ = 3/2": [-173, -173, 24, 24, 40, 52, 52, 144, 285, 285, 287, 287, 301, 343, 344]}}, "density_of_states": {"bin_width_cm-1": 20, "percent_of_modes": [1, 2, 4, 4, 9, 4, 3, 3, 3, 3, 6, 4, 2, 0, 6, 18, 5, 11, 0], "percent_imaginary": 13.6}, "mean_frequency_cm-1": null, "zero_point_energy_meV_per_atom": null, "vibrational_entropy_J_per_K_mol_atoms": null, "isochoric_heat_capacity_J_per_K_mol_atoms": null}, "measured": ["Measured on Ga2S3 (Cc): highest zone-centre phonon 407 cm⁻¹ (powder, Raman scattering).", "Measured on Ga2S3 (γ, F-43m): zone-centre LO phonon 10.8 THz (298 K, infrared reflectivity)."], "structure": {"cell": {"a": 3.527, "c": 26.258}, "sites": [["Ga", "6c", 0, 0, 0.3979], ["S", "3a", 0, 0, 0], ["S", "6c", 0, 0, 0.2256]], "relaxed_in": "r²SCAN+rVV10", "starting_structure": "a calculated one from the Materials Cloud three-dimensional crystals database, as copied in the data set Massive Atomic Diversity"}, "ground_state": {"method": "r²SCAN+rVV10", "program": "our DFT code", "energy_above_hull_meV_per_atom": 144, "magnetic_order": "none"}, "notes_on_the_results": {"notes": ["There are imaginary modes at 4 of the 4 wavevectors that were calculated. The lowest calculated mode is 175i cm⁻¹ at Γ. It has 87% of its kinetic energy on S and 13% on Ga, and moves the atoms mostly perpendicular to c. S moves furthest. So the crystal would distort at 0 K, unless zero-point motion prevents it. Heat can make such a structure stable, which harmonic phonons can't show.", "The sums over the modes don't count as values, since they need every mode to be real. With every imaginary mode, which is 13.6% of all, taken as a real one of the same size, the sums over the zone give a mean frequency of 203 cm⁻¹, a zero-point energy of 37.8 meV per atom, and at 298 K an entropy of 32.0 and a heat capacity of 22.6 J/(K·mol of atoms).", "The remaining notes are on the crystal's structure and ground state.", "The crystal lies 144 meV per atom above another structure of this formula, a measured one (COD 8101056) in space group Cc.", "At its size, the gap in r²SCAN+rVV10 is typically 20 to 40% too narrow, by our tests, and can be under half the real one."]}, "run_times": {"this_property": ["Our DFT code, r²SCAN+rVV10 single point (5 atoms, 784 k-points): 16 s on 4 vCPUs (AMD EPYC).", "Our DFT code, r²SCAN+rVV10 single point, 21 runs: from 10 s (5 atoms, 784 k-points) to 33 s (10 atoms, 392 k-points) on 16 vCPUs (AMD EPYC), summing to 6.0 min.", "Our DFT code, r²SCAN DFPT permittivity and Born charges with their ground state (5 atoms, 338 k-points, further k-points of its own for the field's response): 69 s on 4 vCPUs (Intel Xeon 6975P-C).", "phonopy, phonon spectrum and thermal properties from given force constants (5 atoms): 2 s on 4 vCPUs (AMD EPYC).", "phonopy, phonon density of states from given force constants (5 atoms): 2 s on 4 vCPUs (AMD EPYC).", "phonopy, phonon dispersion from given force constants (5 atoms): 2 s on 4 vCPUs (AMD EPYC).", "Together these used 1.7 vCPU-hours."]}}